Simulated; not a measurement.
{"step": "COH* → OH* + C*", "face": "PtSi(011)", "about": "Part of a network of reactions for the thermal atomic layer deposition of PtSi on itself. The slab was cut from the crystal at rev-vdW-DF2's lattice (a = 5.657, b = 3.626, c = 5.967 Å), and is 8.2 Å thick, with its lowest 50% of atoms held and Si outermost. In rev-vdW-DF2 it had the lowest surface energy of 37 endings of 9 low-index faces that aren't polar, each in its smallest cell, at chemical potentials midway between those of the film's equilibria with its two neighbouring solids. In rev-vdW-DF2's tests of this slab with Cl, CO and an adatom, a finer k-mesh than the energies' moved an energy of adsorption by up to 0.02 eV (1.4%), and more held layers by 0.11 eV (9.7%), where the percentages are of those energies' mean size.", "method": "Plane-wave PAW DFT in our DFT code. rev-vdW-DF2 made the structures and vibrations, from starts that learned potentials proposed, and r²SCAN+rVV10, optB88-vdW and RPBE are single points on those structures. optB88-vdW is close kin to rev-vdW-DF2, so their agreement shows little, and RPBE has no dispersion, so it binds large fragments too weakly. A star marks what is adsorbed. Each fragment is alone in its cell on a clean face, where a film that grows is crowded and rough. Energies are electronic, with no zero-point energy unless they say so. The slab is Pt48Si48, with its lowest 48 atoms held, in a cell of 1.58 nm² by 25 Å, with a dipole correction. Its k-mesh is 2×2 shifted for structures and 2×2 shifted for energies, which are extrapolated from a Gaussian smearing of 0.2 eV. Each energy had a search for lower electronic states. rev-vdW-DF2's also tested for a magnet, and the other methods have spin only where it found one. Wavenumbers are with the slab held still, so by the reduced mass the stretch of a bond to one of its atoms is too low, by up to about half where that atom is much the lighter. Reactants and products are each at their lowest found, and apart, from runs that aren't among those timed here. Atoms count as bonded within 1.22 times the sum of their covalent radii plus 0.1 Å, and hollows of different stacking aren't told apart.", "search": "The learned potential PET-MAD began 18 scans and 40 guesses with the bonds half made, and refined the lowest, which it also tried at 24 other places. Another learned potential climbed from 32 copies of the lowest tops. DFT tried 2 of the lowest paths, and a lower one may exist. Moves between sites and conformers are taken to be faster than the step. One calculator jumped between all these structures, which is the likely cause of any warning on its trajectory's energy.", "known_errors": ["Against 15 barriers of small molecules on Ru, Rh, Ir and NiAl, derived from measurements (three are those of functionals that match molecular beams, one of them RPBE), the mean absolute error was 0.41 eV (46% of the mean size) in rev-vdW-DF2, 0.50 (55%) in r²SCAN+rVV10, 0.35 (39%) in optB88-vdW and 0.16 (18%) in RPBE. On average rev-vdW-DF2 put the 7 from the gas 0.56 eV (77%) too low, the 5 splittings on the surface 0.29 eV (31%) too low and the 3 recombinations 0.28 eV (22%) too high. In rev-vdW-DF2, 29 differences between them of over 0.2 eV (0.87 on average) were 58% off, and 86% had the right sign. So rev-vdW-DF2 missed our pass mark (0.2 eV and 25%, with differences under 50% off and 85% right in sign). RPBE met it. Trends between faces are barely tested. No measured case had a halogen, a precursor or a large ligand, or was on Mo or a silicide.", "A random 162 steps were searched again on PET-MAD alone, about three times as hard and from another seed. In rev-vdW-DF2 its top was over 0.1 eV lower (about 14% of a typical barrier) in 24, and that much higher in 11. Only 10 of the lower ones were converged saddles that lead to the products, and those were at most 0.5 eV lower.", "As a test of the program alone, VASP made r²SCAN+rVV10 single points on the same structures for 1099 steps of smaller fragments without spin. Its barriers differed from our DFT code's by a mean 0.004 eV (0.6% of their mean size), and by at most 0.03."], "outcome": "The top is a saddle that was converged on DFT's forces, with a negative curvature along its mode. DFT relaxations from its two sides gave the structures before and after it. Those could stop at 0.05 eV/Å, so either may be a shelf and no true minimum.", "top_above_the_reactants_eV": {"rev-vdW-DF2": 1.45, "r²SCAN+rVV10": 1.51, "optB88-vdW": 1.48, "RPBE": 1.55, "range": "0.10 eV, 7% of their mean size (0.06 eV without RPBE)"}, "reaction_energy_eV": {"rev-vdW-DF2": -0.65, "r²SCAN+rVV10": -0.86, "optB88-vdW": -0.63, "RPBE": -0.67, "range": "0.23 eV, 33% of their mean size (0.23 eV without RPBE)", "signs": "agree"}, "rates": {"about": "By transition-state theory, at kT/h over the highest in free energy of the top and the two sides, with no tunnelling, diffusion or count of equivalent paths. Where two fragments meet, a constant is per site, and is to be multiplied by both coverages. The adsorbate's atoms vibrate harmonically on a rigid slab, with imaginary modes and those under 50 cm⁻¹ raised to that, which understates the entropy of what is loosely bound.", "°C": [200, 300, 400], "forward": {"rev-vdW-DF2_zero_point_change_to_the_top_eV": -0.07, "rev-vdW-DF2_prefactor_over_the_top_at_300_°C_per_s": "3.2e+12", "log10_rate_constant_per_s": {"rev-vdW-DF2": [-2.3, 0.3, 2.2], "r²SCAN+rVV10": [-2.9, -0.2, 1.8], "optB88-vdW": [-2.5, 0.1, 2.0], "RPBE": [-3.3, -0.5, 1.5], "range": [1.0, 0.8, 0.7], "range_without_RPBE": [0.6, 0.5, 0.4]}}, "backward": {"rev-vdW-DF2_zero_point_change_to_the_top_eV": 0.0, "rev-vdW-DF2_prefactor_over_the_top_at_300_°C_per_s": "1.3e+12", "log10_rate_constant_per_s": {"rev-vdW-DF2": [-10.3, -6.4, -3.6], "r²SCAN+rVV10": [-13.1, -8.7, -5.6], "optB88-vdW": [-10.3, -6.4, -3.6], "RPBE": [-11.5, -7.4, -4.5], "range": [2.8, 2.3, 2.0], "range_without_RPBE": [2.8, 2.3, 2.0]}}}, "in_rev-vdW-DF2": {"apart": {"COH*": "C to 2 Si", "C*": "C to 2 Pt and 2 Si", "OH*": "O to 1 Si"}, "along_the_path": {"before": {"eV_against_the_top_on_the_structures_mesh": -0.94, "parting_C1–O2_Å": 1.3, "bonded": "C to 1 Pt and 1 Si"}, "top": {"eV_against_the_top_on_the_structures_mesh": 0.0, "parting_C1–O2_Å": 1.69, "bonded": "C to 1 Pt and 1 Si; O to 1 Si"}, "after": {"eV_against_the_top_on_the_structures_mesh": -1.55, "parting_C1–O2_Å": 4.21, "bonded": "C to 2 Pt and 2 Si; O to 1 Si"}}, "at_the_top": {"bonds_to_the_slab_Å": {"C1–Si(s)": [1.92], "C1–Pt(s)": [2.16], "O2–Si(s)": [1.85]}, "own_bonds_Å": {"C1–O2": 1.69, "O2–H3": 0.98}, "bader_charge_e": -1.2, "bader_charges_e": {"C1": -0.64, "O2": -1.16, "H3": 0.59}, "work_function_eV": {"clean": 5.07, "with_it": 4.88}, "d_band_centre_of_the_bonded_atoms_when_clean_eV": -3.28, "largest_move_of_a_slab_atom_Å": 0.17, "wavenumbers_cm-1": "143i 185 285 391 459 499 664 941 3566", "structure_Å": "C1 0.00 0.00 0.89; O2 1.55 0.37 1.46; H3 1.35 1.14 2.04; Pt(s) 0.22 0.65 -1.16; Si(s) 0.14 -1.70 0.02; Si(s) 2.44 0.76 -0.11"}}, "notes_on_the_results": {"doubts": ["COH* moves an atom of the slab by 0.8 Å, so it doesn't simply lie on the face as that was cut."]}, "run_times": ["a search for a fragment's poses with the learned potential PET-MAD (99 atoms): 310 s on 16 vCPUs (Intel Xeon).", "a search for a step's saddles with the learned potential PET-MAD (99 atoms): 1,117 s on 16 vCPUs (Intel Xeon).", "rev-vdW-DF2 search for a saddle and its ends in our DFT code, with the learned potential PET-MAD choosing the steps (99 atoms): 1,027 s on 16 vCPUs (AMD EPYC).", "rev-vdW-DF2 relaxation of a slab in our DFT code (96 atoms): 43 s on 16 vCPUs (AMD EPYC).", "rev-vdW-DF2 single point on a slab in our DFT code, with a search for lower electronic states, 3 runs (96 to 99 atoms): 25 to 295 s each on 16 vCPUs (AMD EPYC).", "r²SCAN+rVV10 single point on a slab in our DFT code, with a search for lower electronic states, 2 runs (96 to 99 atoms): 137 to 151 s each on 16 vCPUs (AMD EPYC).", "optB88-vdW single point on a slab in our DFT code, with a search for lower electronic states, 2 runs (96 to 99 atoms): 42 to 82 s each on 16 vCPUs (AMD EPYC, Intel Xeon).", "RPBE single point on a slab in our DFT code, with a search for lower electronic states, 2 runs (96 to 99 atoms): 25 to 69 s each on 16 vCPUs (AMD EPYC).", "searches for saddles and their ends with a learned potential, and not DFT (99 atoms): 21 s on one shared H100.", "rev-vdW-DF2 force constants of an adsorbate by finite differences in our DFT code (99 atoms): 1,158 s on 16 vCPUs (Intel Xeon)."]}